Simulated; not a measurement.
{"formula": "Ag4CdSi2S7", "space_group": "Cc", "property": "point defect", "of": {"defect": "Li on Cd's site"}, "method": {"name": "HSE06 supercell at one k-point, with the atoms held where r²SCAN left them after a search in PBEsol, and corrected for its size", "program": "VASP 6.6.1, with our DFT code for the band gap and the permittivities, and pydefect 0.10.1 for the correction"}, "notes": ["Charges from +1 to −1 were calculated, in a supercell of 84 atoms whose images lie 10.6 Å apart. There, at one mean-value k-point, away from Γ, VASP relaxed ten defect structures with PBEsol, and then, with r²SCAN, the best at each charge that the defect held. A relaxation stops, often at its first step in the second functional, once it is predicted to gain under 4 meV more in the first or 8 meV in the second, and that gain is counted. One that runs out of steps may have up to 50 meV left. The size correction (after Kumagai and Oba) uses a static permittivity of 9.4 to 9.5 by axis.", "Only the nearest neighbours are listed, so longer bonds may be left out.", "The remaining notes are on the crystal's structure and ground state.", "r²SCAN puts Cu's and Ag's filled d levels too high, so such a compound's gap is typically 0.6 to 1.1 eV too narrow, and can close."], "caution": "Some of these results are doubtful; see the notes after them.", "structure": {"cell": {"a": 17.219, "b": 6.712, "c": 10.566, "beta": 93.35}, "sites": [["Ag", "4a", 0, 0.1034, 0], ["Ag", "4a", 0.0675, 0.2875, 0.3618], ["Ag", "4a", 0.219, 0.3033, 0.077], ["Ag", "4a", 0.2705, 0.1688, 0.46], ["Cd", "4a", 0.426, 0.1659, 0.1719], ["Si", "4a", 0.1362, 0.1856, 0.7157], ["Si", "4a", 0.3457, 0.3276, 0.7883], ["S", "4a", 0.0475, 0.3237, 0.8185], ["S", "4a", 0.1088, 0.1121, 0.1717], ["S", "4a", 0.1591, 0.3472, 0.5535], ["S", "4a", 0.2416, 0.1769, 0.8528], ["S", "4a", 0.3173, 0.3661, 0.2633], ["S", "4a", 0.3861, 0.1952, 0.6218], ["S", "4a", 0.4312, 0.2795, 0.9381]], "relaxed_in": "r²SCAN", "starting_structure": "a guess, made by putting other elements into another crystal's structure, and relaxing or resizing it with learned potentials"}, "values": {"host_band_gap_eV": 2.38, "stable_charges": [0, -1], "transition_levels": [{"charges": "0/-1", "above_valence_band_eV": null, "below_conduction_band_eV": null}]}, "ground_state": {"method": "r²SCAN", "program": "our DFT code", "energy_above_hull_meV_per_atom": 5, "magnetic_order": "none"}, "notes_on_the_results": {"notes": ["VASP then ran HSE06 on three of the defect's structures and on the perfect cell, with the atoms held. Those are the states that were stable in r²SCAN or might become so, and the hybrid hasn't tested any other charge. The valence-band top is the perfect cell's highest level, moved by r²SCAN's step from its k-point to the true top, and the gap of 2.4 eV is HSE06's by our DFT code.", "A carrier is widely spread in the hybrid. In so small a cell its exchange with itself and the size correction then make its level too deep, so that isn't settled. In our tests such acceptors came out 0.15 to 0.35 eV deeper than measured.", "As the Fermi level rises through the gap, the defect's charge goes from 0 to −1. (0/−1) isn't settled, and came out 0.10 eV above the valence-band top and 2.28 eV below the conduction-band bottom. No positive state was found to be stable in the gap (though the crossing (+1/0) lies only 0.26 eV inside the valence band).", "Counting from the valence-band top, the study from r²SCAN's energies, in the same gap, has (0/−1) shallow, about 0.18 eV from the valence-band top by a hydrogen-like model.", "At a charge of −1, it has 4 S at 2.46 to 2.52 Å, where Cd had 4 S at 2.53 to 2.59 Å. At a charge of 0, with one unpaired electron and 42% of the atoms' spin on seven S and one Ag, it has 4 S at 2.45 to 2.50 Å, where Cd had 4 S at 2.53 to 2.59 Å.", "At a charge of 0 a carrier has a wide orbital, which in so small a cell gains up to 0.07 eV too much by exchange with itself, so it may be bound that much less."], "on_the_method": {"known_error": "Only two deep acceptors' levels were checked, which were 0.06 and 0.13 eV deeper than measured."}}, "run_times": {"this_property": ["Our DFT code, r²SCAN single point (28 atoms, 24 k-points): 44 s on 4 vCPUs (AMD EPYC).", "Our DFT code, HSE06 single point with band energies (28 atoms, 30 k-points, bands at 2 k-points): 7.4 min on 32 vCPUs (AMD EPYC).", "Our DFT code, r²SCAN single point with band energies (28 atoms, 36 k-points, bands at 4 k-points): 16 s on 16 vCPUs (AMD EPYC).", "Our DFT code, r²SCAN DFPT Γ-point phonons, permittivity and Born charges with their ground state (28 atoms, 24 k-points, further k-points of its own for the field's response): 5.5 min on 16 vCPUs (AMD EPYC).", "pydefect, finite-size charge corrections, 11 runs: 2 to 3 s each on 4 vCPUs, summing to 24 s.", "Its runs, timed or not, include those on the perfect crystal, and the semilocal search for the defect's structures."]}}